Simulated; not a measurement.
{"formula": "C18H12N2NiS2", "space_group": "P2_1/c", "property": "effective masses", "method": {"name": "r²SCAN+rVV10 without spin–orbit coupling or phonons, as the bare bands' conductivity masses, averaged over each edge's carriers at 300 K", "program": "The DFT code and BoltzTraP2 26.3.1"}, "notes": ["A carrier's mass is the harmonic mean over directions.", "The distance to the next band is the least at one k-point, among the states within 0.1 eV of the edge.", "A density-of-states mass is that of one band with both spins which would hold as many carriers.", "The moments are held in their order, which a real crystal may have lost at 300 K. Another order, even of nearly the same energy, can halve or double a heavy mass.", "The remaining notes are on the crystal's structure and ground state.", "Without a U, the gap in r²SCAN+rVV10 of a compound with moments on an open d shell can be several times too narrow.", "r²SCAN+rVV10 can choose the wrong magnetic order, or give one to a crystal that really has none."], "caution": "Some of these results are doubtful; see the notes after them.", "structure": {"cell": {"a": 3.617, "b": 14.751, "c": 12.673, "beta": 91.78}, "sites": [["N", "4e", 0.0721, 0.1143, 0.0892], ["H", "4e", 0.0266, 0.1875, 0.7897], ["H", "4e", 0.21, 0.6693, 0.8962], ["H", "4e", 0.1911, 0.6977, 0.5176], ["H", "4e", 0.3321, 0.2131, 0.4254], ["H", "4e", 0.3007, 0.0522, 0.6643], ["H", "4e", 0.3658, 0.5664, 0.029], ["Ni", "2a", 0, 0, 0], ["C", "4e", 0.0433, 0.2425, 0.7332], ["C", "4e", 0.0737, 0.6936, 0.4379], ["C", "4e", 0.0865, 0.7323, 0.869], ["C", "4e", 0.2066, 0.1745, 0.2645], ["C", "4e", 0.2271, 0.1042, 0.1879], ["C", "4e", 0.3522, 0.1594, 0.3675], ["C", "4e", 0.4149, 0.0216, 0.2134], ["C", "4e", 0.4468, 0.51, 0.1842], ["C", "4e", 0.482, 0.5781, 0.1077], ["S", "4e", 0.4815, 0.5579, 0.6141]], "relaxed_in": "r²SCAN+rVV10", "starting_structure": "a measured one from the Crystallography Open Database"}, "values": {"electron_mass_mₑ": 4.5, "electron_masses_by_direction_mₑ": {"at 13° from c": 3.0, "along b": 6.0, "at 13° from the normal to the bc plane": 6.2}, "electron_density_of_states_mass_mₑ": 2.6, "effective_density_of_conduction_states_at_300_K_per_cm3": 1.1e+20, "conduction_bottom_at": "Γ", "distance_to_the_next_conduction_band_of_its_spin_eV": 0.0, "distance_to_the_conduction_bottom_of_the_other_spin_eV": 0.28, "hole_mass_mₑ": 1.5, "hole_masses_by_direction_mₑ": {"along a": 0.59, "along b": 5.2, "normal to the ab plane": 8.4}, "hole_density_of_states_mass_mₑ": 1.3, "effective_density_of_valence_states_at_300_K_per_cm3": 3.9e+19, "valence_top_at": "Γ", "distance_to_the_next_valence_band_of_its_spin_eV": 0.0, "distance_to_the_valence_top_of_the_other_spin_eV": 0.56}, "ground_state": {"method": "r²SCAN+rVV10", "program": "dft", "energy_above_hull_meV_per_atom": 180, "magnetic_order": "ferromagnetic", "kind_of_order_is_decided_in_this_method": false}, "notes_on_the_results": {"notes": ["The gap of these bands, 0.91 eV, is well under HSE06's, 1.68, but HSE06 can overstate the gaps of such compounds, so either may be the nearer.", "The remaining notes are on the crystal's structure and ground state.", "Its volume ends 5% smaller than in the measured structure from which it began. The calculation leaves out thermal and zero-point expansion.", "The magnetic order is undecided, since the lowest states are too close to rank with confidence.", "The gap depends on the order: in r²SCAN+rVV10 and on the same k-points, another state, with opposed spins and no net moment, has a gap that is 0.08 eV wider."], "on_the_method": {"known_error": "We have no test on magnets or on bands as narrow as its electrons', whose masses depend strongly on the functional, and whose real carriers often hop as small polarons."}}, "run_times": {"this_property": ["r²SCAN+rVV10 single point with band energies, 5 runs (70 atoms, 64 k-points, spin-polarised): from 61 s (bands at 38 k-points) to 3.1 min (bands at 320 k-points) on 16 vCPUs (AMD EPYC), summing to 10 min.", "BoltzTraP2, band interpolation and Boltzmann transport (70 atoms, 12 bands, 391 irreducible k-points): 5 s on 4 vCPUs (AMD EPYC).", "Together these used 2.8 vCPU-hours."]}}